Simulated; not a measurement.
{"formula": "Li2CaHfCl8", "space_group": "P-1", "property": "Bader charges", "method": {"name": "r²SCAN+rVV10, with Bader's analysis of the density", "program": "our DFT code", "known_error": "In our tests on over 100 crystals, our DFT code's and VASP's mean charges of an element differed by 0.01 e in the median, and by about 0.3 e at most, in perchlorates, where our DFT code's match a calculation with all the electrons."}, "notes": ["Sites are numbered by element in the order of the structure's list, and are given only where an element's atoms differ by 0.05 e or more.", "A Bader charge is not an oxidation state: in a salt it's usually smaller, and in an alloy it also counts how the atoms share the space.", "Our own script averages the atoms' charges, and gives any maximum of the density on a bond between two like atoms of a non-metal or metalloid to those atoms.", "The values leave out spin–orbit coupling.", "The remaining notes are on the crystal's structure and ground state.", "The gap of a halide in r²SCAN+rVV10 is typically 25 to 35% too narrow, by our tests."], "values": {"mean_charges_e": {"Li": 0.9, "Ca": 1.61, "Hf": 2.51, "Cl": -0.74}, "charges_of_unlike_sites_e": {"Cl1": -0.68, "Cl2": -0.74, "Cl3": -0.69, "Cl4": -0.85}, "mean_basin_volumes_Å3": {"Li": 3.7, "Ca": 13.4, "Hf": 11.4, "Cl": 33.0}}, "structure": {"cell": {"a": 6.336, "b": 6.378, "c": 7.882, "alpha": 72.37, "beta": 88.96, "gamma": 78.58}, "sites": [["Li", "2i", 0.4595, 0.3512, 0.1857], ["Ca", "1a", 0, 0, 0], ["Hf", "1b", 0, 0, 0.5], ["Cl", "2i", 0.1226, 0.2231, 0.6676], ["Cl", "2i", 0.1007, 0.2524, 0.2129], ["Cl", "2i", 0.356, 0.7625, 0.5347], ["Cl", "2i", 0.3924, 0.7402, 0.0609]], "relaxed_in": "r²SCAN+rVV10", "starting_structure": "a calculated one from the Alexandria database"}, "ground_state": {"method": "r²SCAN+rVV10", "program": "our DFT code", "energy_above_hull_meV_per_atom": 50, "magnetic_order": "none"}, "run_times": {"this_property": ["Our DFT code, r²SCAN+rVV10 single point with Bader charges (12 atoms, 144 k-points): 17 s on 16 vCPUs (Intel Xeon)."]}}